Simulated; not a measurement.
{"formula": "GaTeCl", "space_group": "Pnnm", "property": "Bader charges", "method": {"name": "r²SCAN+rVV10, with Bader's analysis of the density", "program": "our DFT code", "known_error": "In our tests on over 100 crystals, our DFT code's and VASP's mean charges of an element differed by 0.01 e in the median, and by about 0.3 e at most, in perchlorates, where our DFT code's match a calculation with all the electrons."}, "notes": ["A Bader charge is not an oxidation state: in a salt it's usually smaller, and in an alloy it also counts how the atoms share the space.", "Our own script averages the atoms' charges, and gives any maximum of the density on a bond between two like atoms of a non-metal or metalloid to those atoms.", "The values leave out spin–orbit coupling.", "The remaining notes are on the crystal's structure and ground state.", "The gap in r²SCAN+rVV10 is typically 20 to 30% too narrow, by our tests.", "With spin–orbit coupling a gap in r²SCAN+rVV10 is usually too narrow, so it needn't be nearer the real one than the gap without."], "caution": "The crystal's structure or ground state is in some doubt; see the notes after the results.", "values": {"mean_charges_e": {"Ga": 0.93, "Te": -0.31, "Cl": -0.62}, "mean_basin_volumes_Å3": {"Ga": 16.1, "Te": 38.2, "Cl": 31.7}}, "structure": {"cell": {"a": 5.847, "b": 14.401, "c": 4.086}, "sites": [["Ga", "4g", 0.0168, 0.1875, 0], ["Te", "4g", 0.2417, 0.3455, 0], ["Cl", "4g", 0.2622, 0.0727, 0]], "relaxed_in": "r²SCAN+rVV10", "starting_structure": "a measured one from the Crystallography Open Database"}, "ground_state": {"method": "r²SCAN+rVV10", "program": "our DFT code", "energy_above_hull_meV_per_atom": 0, "magnetic_order": "none"}, "notes_on_the_results": {"notes": ["The remaining notes are on the crystal's structure and ground state.", "Learned potentials relaxed some other structures of this formula and put them higher, and DFT didn't calculate them, so one may still be lower."]}, "run_times": {"this_property": ["Our DFT code, r²SCAN+rVV10 single point with Bader charges (12 atoms, 112 k-points): 29 s on 4 vCPUs (AMD EPYC)."]}}